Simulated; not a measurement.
{"formula": "MgCuP", "space_group": "Pnma", "property": "point defect", "of": {"defect": "O on P's site"}, "method": {"name": "HSE06 supercell at one k-point, with the atoms held where r²SCAN left them after a search in PBEsol, and corrected for its size", "program": "VASP 6.6.1, with our DFT code for the band gap and the permittivities, our DFT code for the step to the valence-band top, and pydefect 0.10.1 for the correction", "known_error": "Twenty donors' levels were 0.13 eV from measured ones on average, but the eight deeper than 0.1 eV were 0.3 off and the worst 1.2. Any check of this hybrid's levels against measurement, here or in the notes, used r²SCAN's step from the supercell's highest filled level to the valence-band top. None was repeated with the hybrid's own step, which is used here. That step is calculated in our DFT code, and is taken to be the same in VASP."}, "notes": ["Charges from +1 to −1 were calculated, in a supercell of 48 atoms whose images lie 9.6 Å apart. There, at one mean-value k-point, away from Γ, VASP relaxed nine defect structures with PBEsol, and then, with r²SCAN, the best at each charge that the defect held. A relaxation stops, often at its first step in the second functional, once it is predicted to gain under 4 meV more in the first or 8 meV in the second, and that gain is counted. One that runs out of steps may have up to 50 meV left. The size correction (after Kumagai and Oba) uses a static permittivity of 20 to 23 by axis.", "Only the nearest neighbours are listed, so longer bonds may be left out."], "caution": "Some of these results are doubtful; see the notes after them.", "structure": {"cell": {"a": 6.494, "b": 3.824, "c": 7.089}, "sites": [["Mg", "4c", 0.0311, 0.25, 0.1802], ["Cu", "4c", 0.1253, 0.25, 0.5615], ["P", "4c", 0.2537, 0.25, 0.8785]], "relaxed_in": "r²SCAN", "starting_structure": "a calculated one from the Materials Project"}, "values": {"host_band_gap_eV": 0.49, "stable_charges": [1, 0, -1], "transition_levels": [{"charges": "+1/0", "above_valence_band_eV": 0.27, "below_conduction_band_eV": 0.23}, {"charges": "0/-1", "above_valence_band_eV": 0.36, "below_conduction_band_eV": 0.13}]}, "ground_state": {"method": "r²SCAN", "program": "our DFT code", "energy_above_hull_meV_per_atom": 0, "magnetic_order": "none"}, "notes_on_the_results": {"notes": ["VASP then ran HSE06 on three of the defect's structures and on the perfect cell, with the atoms held. Those are the states that were stable in r²SCAN or might become so, and the hybrid hasn't tested any other charge. The valence-band top is the perfect cell's highest level, moved by HSE06's own step from its k-point to the true top, and the gap of 0.5 eV is HSE06's by our DFT code. The step from the perfect cell's highest filled level to the valence-band top is 0.53 eV, by two HSE06 runs in our DFT code on r²SCAN's structures: the perfect supercell at its one k-point, and the crystal's own cell on a k-mesh. Having only one k-point shifts that level, usually downwards through the exact exchange, and counting the step from it cancels that error.", "As the Fermi level rises through the gap, the defect's charge goes from +1 to 0, then −1. (+1/0) lies 0.27 eV above the valence-band top and 0.23 eV below the conduction-band bottom. (0/−1) lies 0.36 eV above the valence-band top and 0.13 eV below the conduction-band bottom.", "Counting from the valence-band top, the study from r²SCAN's energies, in the same gap, has (+1/0) at 0.37 eV; (0/−1) at 0.45 eV.", "At a charge of +1, it has 3 Mg at 2.04 Å and 1 Cu at 2.34 Å, where P had 4 Cu at 2.40 to 2.45 Å and 5 Mg at 2.58 to 2.75 Å (of which 2 Mg are now 3.18 to 3.21 Å away and 3 Cu are now 2.98 to 3.44 Å away), and lies 0.7 Å off the site. At a charge of 0, with one unpaired electron and 38% of the atoms' spin on one O, three Cu and one P, it has 3 Mg at 2.01 Å and 1 Cu at 2.25 Å, where P had 4 Cu at 2.40 to 2.45 Å and 5 Mg at 2.58 to 2.75 Å (of which 2 Mg are now 3.16 to 3.19 Å away and 3 Cu are now 3.07 to 3.42 Å away), and lies 0.8 Å off the site. At a charge of −1, it has 4 Mg at 1.99 to 2.78 Å and 1 Cu at 2.16 Å, where P had 4 Cu at 2.40 to 2.45 Å and 5 Mg at 2.58 to 2.75 Å (of which 1 Mg is now 3.18 Å away and 3 Cu are now 3.11 to 3.39 Å away), and lies 0.9 Å off the site.", "The charge 0 is stable by only 0.04 eV, which is within this method's error, so it may not be stable at all.", "The remaining notes are on the crystal's structure and ground state.", "In r²SCAN, a gap as narrow as this crystal's is often half the real one, or less."]}, "run_times": {"this_property": ["Our DFT code, r²SCAN single point (12 atoms, 54 k-points): 8 s on 4 vCPUs (AMD EPYC).", "Our DFT code, HSE06 single point with band energies (12 atoms, 108 k-points, bands at 3 k-points): 89 s on 16 vCPUs (AMD EPYC).", "Our DFT code, r²SCAN single point with band energies (12 atoms, 108 k-points, bands at 4 k-points): 9 s on 4 vCPUs (AMD EPYC).", "Our DFT code, r²SCAN DFPT Γ-point phonons, permittivity and Born charges with their ground state (12 atoms, 128 k-points, 432-point k-mesh for the density and further k-points of its own for the field's response): 1.9 min on 16 vCPUs (AMD EPYC).", "pydefect, finite-size charge corrections, 10 runs: 2 to 3 s each on 4 vCPUs (AMD EPYC), summing to 25 s.", "Our DFT code, HSE06 single point of the perfect supercell for the step to the valence-band top (48 atoms, 1 k-point): 18 s on 16 vCPUs (Intel Xeon).", "Our DFT code, HSE06 single point with band edges for the step to the valence-band top (12 atoms, 112 k-points): 2.4 min on 16 vCPUs (Intel Xeon).", "Its runs, timed or not, include those on the perfect crystal, and the semilocal search for the defect's structures."]}}